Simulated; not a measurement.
{"formula": "K2CrHf2S6", "space_group": "C2/m", "property": "magnetic ground state among collinear orders", "method": {"name": "r²SCAN", "program": "dft", "known_error": "On insulators without a U in our tests, it told rightly whether a magnet has a net moment or is an antiferromagnet in 124 of 135, missed measured ordered moments by 0.4 μB on average, and gave an order to 9 of 22 that really have none. Its competing phases and elements may have used any of our builds. Put on one zero, their energies agreed within 0.13 meV per atom in nine of ten, but about one magnetic run in fifty ended in another state."}, "notes": ["The moments are spins alone, and a site's is that within a sphere whose radius is about 0.4 of its atom's shortest bond.", "The values with spin–orbit coupling rest on a further run, with no atom moved and the spins started along c. All the others leave it out."], "caution": "Some of these results are doubtful; see the notes after them.", "structure": {"cell": {"a": 6.371, "b": 11.167, "c": 7.765, "beta": 105.42}, "sites": [["K", "4g", 0, 0.1614, 0], ["Cr", "2c", 0, 0, 0.5], ["Hf", "4h", 0, 0.33, 0.5], ["S", "4i", 0.2673, 0, 0.3194], ["S", "8j", 0.2369, 0.1699, 0.6929]], "relaxed_in": "r²SCAN", "starting_structure": "a calculated one from the Alexandria database"}, "values": {"magnetic_order": "antiferromagnetic", "kind_of_order_is_decided_in_this_method": true, "net_moment_μB_per_formula_unit": 0.0, "site_moments_μB": {"Cr": [3.36, -3.36]}, "with_spin_orbit": {"sizes_of_spin_moments_μB": {"Cr": 3.36}}, "without_it_on_the_same_k_points": {"sizes_of_spin_moments_μB": {"Cr": 3.36}}, "list_of_orders": [{"order": "the ground state's order (spins opposed in none of the Cr–Cr pairs at 6.37 Å, all at 6.43 Å and all at 7.77 Å)", "energy_meV_per_magnetic_atom": -3.9}, {"order": "spins opposed in none of the Cr–Cr pairs at 6.37 Å, all at 6.43 Å and none at 7.77 Å", "energy_meV_per_magnetic_atom": -3.8}, {"order": "spins opposed in all of the Cr–Cr pairs at 6.37 Å, half at 6.43 Å and all at 7.77 Å", "energy_meV_per_magnetic_atom": -0.8}, {"order": "spins opposed in all of the Cr–Cr pairs at 6.37 Å, half at 6.43 Å and none at 7.77 Å", "energy_meV_per_magnetic_atom": -0.8}, {"order": "parallel spins", "energy_meV_per_magnetic_atom": 0}]}, "ground_state": {"method": "r²SCAN", "program": "dft", "energy_above_hull_meV_per_atom": 0}, "notes_on_the_results": {"notes": ["By their coarse meshes of k-points, the list's energies can be several meV off.", "Spins are parallel out to 6.37 Å, and opposed in all of the Cr–Cr pairs at 6.43 Å and in all at 7.77 Å. With its spins parallel, the net moment is 4.00 μB per formula unit, which counts the spin outside the spheres too.", "This is the lowest state found from six collinear starts. The list's distances and energies, per Cr, are from rougher runs with fewer k-points, on the structure relaxed from parallel spins. With the full k-points, and relaxed only where that promised a gain, this state lies 3.9 meV per Cr below parallel spins. Relaxing this order promised next to no gain, so its structure is the one to which the parallel start relaxed. The list leaves out further states, from −0.1 up.", "Without a U, the gap in r²SCAN of a compound with moments on an open d shell can be several times too narrow."]}}